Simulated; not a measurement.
{"formula": "BPO4", "space_group": "I-4", "property": "the electronic and static permittivities, Born charges and optical vibrations at Γ", "method": {"name": "the dielectric response, starting from the crystal as relaxed in RPBE", "program": "our DFT code", "run_in": "RPBE", "as_run": ["Our DFT code calculated the response to a field and the vibrations at Γ by perturbation theory in RPBE, for the relaxed crystal."], "by_quantity": ["birefringence: RPBE, of the electrons alone, at long wavelengths; in size", "refractive index: RPBE, of the electrons alone, at long wavelengths"], "in_general": "Perturbation theory gives the electronic permittivity and, except in most magnets, the Born charges. Where it can't take the ground state's functional, another stands in. Harmonic vibrations give the ions' part. Against measurements, r²SCAN's electronic permittivity was typically 5% off (HSE06's 2%), at worst 31% high or 66% low, and the top frequency 3%. Across 120 crystals, r²SCAN's static permittivity was typically 4% off below 20, and 21% above. Our DFT code gives the electrons' response and force constants. A repeat uses VASP. Our own scripts take slopes where runs give only forces or Berry phases, impose symmetry and sum rules, find the modes, and apply Gonze and Lee's formulas."}, "notes": ["Our DFT code calculated the response to a field and the vibrations at Γ by perturbation theory in RPBE, for the relaxed crystal."], "structure": {"cell": {"a": 4.495, "c": 6.753}, "sites": [["B", "2a", 0, 0, 0], ["P", "2c", 0, 0.5, 0.25], ["O", "8g", 0.1274, 0.2417, 0.1231]], "relaxed_in": "RPBE", "starting_structure": "a measured one from the Crystallography Open Database"}, "values": {"electronic_permittivity": 2.57, "static_permittivity": 5.1, "refractive_index": 1.603, "birefringence": 0.006, "lowest_optical_vibration_at_Γ_in_cm⁻¹": 212, "highest_vibration_at_Γ_without_the_longitudinal_shift_in_cm⁻¹": 1076, "highest_vibration_at_Γ_with_the_longitudinal_shift_in_cm⁻¹": 1206}, "notes_on_the_results": {"notes": ["Electronic permittivity ε∞, with the ions held: 2.56 in the plane of a and b and 2.58 along c, with a mean of 2.57. Well below the gap and above the vibrations, the mean gives a refractive index of 1.603, and the birefringence is 0.006, with the higher index for a field along c.", "Born charges in e, as means over directions: B +2.85, P +3.74, O −1.65 (principal values −2.97, −1.03 and −0.93).", "Static permittivity, with the ions free and the cell held: 4.91 in the plane of a and b and 5.36 along c, with a mean of 5.06. Of the 2.49 that the ions add to the mean, 0.54 comes from the vibration at 863 cm⁻¹ (kinetic energy 75% B and 18% O), 0.53 from that at 581 cm⁻¹ (57% O, 29% P and 14% B) and 0.42 from that at 1009 cm⁻¹ (66% O and 34% P). The lowest vibration that adds 0.1 or more is at 502 cm⁻¹ (69% O and 27% P), and adds 0.39. The polar vibrations' mean frequency, weighted by what each adds and taken over inverse squares, is 694 cm⁻¹. That leaves out those under 502 cm⁻¹, which together add only 0.08.", "Optical vibrations at Γ, without the longitudinal shift, in cm⁻¹: 212* (×2), 424, 428, 502*, 556*, 581* (×2), 853*, 863* (×2), 992*, 1009* (×2), 1076. Those marked * are infrared-active. The lowest one's kinetic energy is 99% O, and the highest one's 100% O. With the field that a long polar wave brings, the highest frequency in any direction is 1206 cm⁻¹, and that vibration's kinetic energy is 57% O, 25% P and 18% B."]}, "run_times": {"this_calculation": ["Our DFT code, RPBE DFPT Γ-point phonons, permittivity and Born charges with their ground state (6 atoms, 5×5×5 k-mesh): 17 s on 4 vCPUs (AMD EPYC)."]}}